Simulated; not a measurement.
{"formula": "La2Ni5Zn5", "space_group": "Pmmm", "property": "orbital make-up of the electronic states", "method": {"name": "r²SCAN, with Löwdin's projections of the states", "program": "our DFT code", "known_error": "In our tests on 61 crystals, our DFT code and VASP agreed within 0.05 eV on a centre and 1 point on a share nine times in ten, but another choice of orbitals often changes a share by 10 to 60% of itself, and typically moves a centre by 0.1 eV, or by 0.3 for an early metal's d and 0.7 for a metal's p."}, "notes": ["Our DFT code projects the states on free atoms' orbitals, made orthogonal by Löwdin's method, and our own script averages over energy, so counts and shares are approximate.", "A shell's centre is the mean energy of the middle 80% of its filled states, over all its element's atoms, and its marks are the means around their 10% and 90% points. Its count includes its share of the bonds, so a formally empty shell has one too.", "In our tests against measurement (in arXiv:1505.05245 and arXiv:2007.11150), r²SCAN put the d states of Zn and Cd 1.6 to 3.2 eV too high.", "Energies are from the Fermi level, and states are counted down to −12 eV, or −17 for La 5d and Zn 3d. A shell may have gaps between its marks, so its centre is a mean and needn't be a level. Weight in a distant band can pull a mark far out, and the centre too.", "Densities of states are of both spins, and are converged to about 5%, except beside narrow peaks and in dips. Those at the Fermi level are averaged over about 0.1 eV, so beside a steep edge they take in its tail.", "The rest of the states lies in shells that aren't named, such as most elements' outer s, or in no orbital, as between the atoms. Most metals' empty p shells aren't projected on, so their neighbours' counts and shares take in part of that weight.", "The d shell of La is wide enough to take in part of the neighbours' states, so its weight in the filled states and at the Fermi level can be too high.", "The f shell of La is empty in the free atom, so its count is mixed in from other states, and its weight in the filled states and at the Fermi level depends much on the projection."], "structure": {"cell": {"a": 4.039, "b": 5.217, "c": 8.956}, "sites": [["La", "1a", 0, 0, 0], ["La", "1g", 0, 0.5, 0.5], ["Ni", "1d", 0.5, 0, 0.5], ["Ni", "2q", 0, 0, 0.3412], ["Ni", "2r", 0, 0.5, 0.1659], ["Zn", "1f", 0.5, 0.5, 0], ["Zn", "4v", 0.5, 0.2461, 0.256]], "relaxed_in": "r²SCAN", "starting_structure": "a calculated one from the Open Quantum Materials Database"}, "values": {"filled_shells": {"La 5d": {"electrons_per_atom": 2.7, "centre_eV": -2.56, "lower_mark_eV": -6.3, "upper_mark_eV": -0.4}, "La 4f": {"electrons_per_atom": 0.2, "centre_eV": -1.83, "lower_mark_eV": -4.6, "upper_mark_eV": -0.4}, "Ni 3d": {"electrons_per_atom": 9.0, "centre_eV": -1.72, "lower_mark_eV": -2.9, "upper_mark_eV": -0.8}, "Zn 3d": {"electrons_per_atom": 10.0, "centre_eV": -7.45, "lower_mark_eV": -7.9, "upper_mark_eV": -7.1}}, "states_at_the_fermi_level_per_eV_per_atom": 0.62, "mean_states_per_eV_per_atom_in_ranges_from_the_fermi_level": {"−1.5 to 0 eV": 1.25, "−0.3 to 0 eV": 0.6, "0 to 0.3 eV": 0.71, "0 to 1.5 eV": 0.56}, "shares_at_the_fermi_level_percent": {"Ni 3d": 39, "La 5d": 28, "La 4f": 2, "Zn 3d": 1, "the rest": 30}, "states_at_the_fermi_level_per_eV_per_atom_of_its_element": {"La 5d": 1.04, "La 4f": 0.083, "Ni 3d": 0.58, "Zn 3d": 0.016}}, "ground_state": {"method": "r²SCAN", "program": "our DFT code", "energy_above_hull_meV_per_atom": 31, "magnetic_order": "none"}, "notes_on_the_results": {"notes": ["Within 1.5 eV of the Fermi level the density of states, per eV and atom and averaged over about 0.1 eV, is highest (2.12) at the lower end of that range. Within 1.5 eV of the Fermi level it is lowest (0.38) at the upper end of that range."]}, "run_times": {"this_property": ["Our DFT code, r²SCAN single point with density of states (12 atoms, 252 k-points, 1,664-point k-mesh for the density of states): 51 s on 16 vCPUs (AMD EPYC)."]}}